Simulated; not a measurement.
{"formula": "ZnPdGaO4", "space_group": "C2/m", "property": "surface energy and work function", "of": {"face": "(0 0 1)", "termination": "half a plane of Ga, with Zn at 0.60 Å beneath it as cut"}, "method": {"name": "r²SCAN on a slab", "program": "dft", "known_error": "In our r²SCAN tests on four faces of Fe and Ni, work functions were 0.25 to 1.0 eV too low, and Fe's mean surface energy matched measurement; other magnets' are untested."}, "notes": ["The slab was started in the crystal's magnetic order, and no other was tried at the face.", "The surface stress is rough: in our test on one face of a metal, it went from 0.8 to 1.9 N/m with the mesh and the thickness.", "The moments are sizes, for each element's outermost atoms, however deep those lie. Each is within a sphere whose radius is about 0.4 of its atom's shortest bond, so a change in that bond at the face changes the value by that alone.", "The cut leaves half of one plane on each side, and a face that ends in a whole plane can have very different values.", "The cut breaks 9.6 Ga–O (1.91 to 2.04 Å) and 6.4 Zn–O (2.01 Å) bonds per nm², for the two new faces together.", "The slab is bare and stoichiometric. A learned potential (PET-OMat) chose its cut and starting positions, from which r²SCAN relaxed it, with its middle held. A reconstruction may have been missed, and no other thickness was tried.", "The remaining notes are on the crystal's structure and ground state.", "Without a U, r²SCAN can turn an insulating oxide or halide with moments into a metal.", "r²SCAN can give a metal moments that are too large, or that the real one lacks, and can choose the wrong order."], "values": {"surface_energy_J_per_m2": 1.32, "work_function_eV": 5.44, "tensile_surface_stress_averaged_over_directions_N_per_m": -0.2, "outer_atoms_move_out_from_slab_middle_A": {"Ga": 0.27}, "moment_within_spheres_of_topmost_atoms_μB": {"Pd": {"least": 0.02, "greatest": 0.47}}, "their_moment_within_spheres_in_the_crystal_μB": {"Pd": 0.54}}, "structure": {"cell": {"a": 10.256, "b": 6.074, "c": 6.03, "beta": 125.04}, "sites": [["Zn", "4i", 0.3789, 0, 0.6223], ["Pd", "4e", 0.25, 0.25, 0], ["Ga", "2a", 0, 0, 0], ["Ga", "2c", 0, 0, 0.5], ["O", "4i", 0.2276, 0, 0.7138], ["O", "4i", 0.236, 0, 0.2144], ["O", "8j", 0.0091, 0.2236, 0.7611]], "relaxed_in": "r²SCAN", "starting_structure": "a calculated one from the Alexandria database", "slab": {"atoms": 84, "thickness_A": 14.8, "surface_cell": {"a": 6.07, "b": 10.26, "gamma": 90.0}}}, "ground_state": {"method": "r²SCAN", "program": "dft", "energy_above_hull_meV_per_atom": 84, "magnetic_order": "antiferromagnetic"}, "notes_on_the_results": {"notes": ["Another cut of this face gives 1.33 J/m², as the mean of its two sides.", "The remaining notes are on the crystal's structure and ground state.", "The crystal's relaxation began in space group Imma with 14 atoms in the primitive cell, and didn't keep that symmetry."]}, "run_times": {"this_property": ["The learned potential PET-OMat, first guess at the structure, which DFT may not use (28 atoms): 12 s on 4 vCPUs (AMD EPYC).", "The learned potential PET-OMat, screening and relaxations of candidate slabs, 4 runs: from 2.7 min (at most 96 atoms, 1 face) to 8.2 min (at most 146 atoms, 6 faces) on 16 vCPUs, summing to 19 min.", "r²SCAN relaxation in a fixed cell, 6 runs (84 atoms, 24 k-points, spin-polarised, cell with vacuum): from 12 min (7 steps) to 17 min (9 steps) on 16 vCPUs (Intel Xeon), summing to 90 min.", "r²SCAN single point, 9 runs (spin-polarised): from 3.0 min (28 atoms, 756 k-points) to 16 min (84 atoms, 54 k-points, cell with vacuum) on 16 vCPUs, summing to 92 min.", "r²SCAN single point with band energies, 3 runs (84 atoms, bands at 17 k-points, spin-polarised, cell with vacuum): from 17 min (54 k-points) to 24 min (45 k-points) on 16 vCPUs (Intel Xeon), summing to 61 min.", "Together these used 70 vCPU-hours.", "These runs were for 6 cuts of its faces together."]}}